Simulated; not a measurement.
{"formula": "TlEuBr3", "space_group": "Cmcm", "property": "magnetic ground state among collinear orders", "method": {"name": "r²SCAN+rVV10", "program": "dft", "known_error": "On compounds whose moments are Eu's in our tests, it told rightly whether a magnet has a net moment or is an antiferromagnet in 40 of 65, gave a net moment to 25 of the 51 antiferromagnets, and gave moments to all 6 that have no magnetic order. Its competing phases and elements may have used any of our builds. Put on one zero, their energies agreed within 0.13 meV per atom in nine of ten, but about one magnetic run in fifty ended in another state."}, "notes": ["The moments are spins alone, and a site's is that within a sphere whose radius is about 0.4 of its atom's shortest bond.", "The values with spin–orbit coupling rest on a further run, with no atom moved and the spins started along c. All the others leave it out.", "r²SCAN can make the volume of a compound of divalent Eu 5% too small.", "r²SCAN puts europium's filled 4f states too high, so the real gap may be much wider than r²SCAN's.", "The ground state's two gaps alone don't show whether spin–orbit coupling has inverted the bands.", "With spin–orbit coupling a gap in r²SCAN+rVV10 is usually too narrow, unless the bands are inverted, so it needn't be nearer the real one than the gap without."], "caution": "Some of these results are doubtful; see the notes after them.", "values": {"magnetic_order": "ferromagnetic", "kind_of_order_is_decided_in_this_method": false, "net_moment_μB_per_formula_unit": 7.0, "magnetisation_T": 0.48, "site_moments_μB": {"Eu": 6.88}, "with_spin_orbit": {"sizes_of_spin_moments_μB": {"Eu": 6.85}, "net_spin_moment_μB_per_formula_unit": 6.98}, "without_it_on_the_same_k_points": {"sizes_of_spin_moments_μB": {"Eu": 6.88}, "net_spin_moment_μB_per_formula_unit": 7.0}, "list_of_orders": [{"order": "parallel spins", "energy_meV_per_magnetic_atom": 0}, {"order": "spins opposed in none of the Eu–Eu pairs at 4.39 Å, none at 5.54 Å and all at 7.31 Å", "energy_meV_per_magnetic_atom": 0.2}, {"order": "spins opposed in none of the Eu–Eu pairs at 4.39 Å, half at 5.54 Å and none at 7.31 Å", "energy_meV_per_magnetic_atom": 0.5}, {"order": "spins opposed in none of the Eu–Eu pairs at 4.39 Å, half at 5.54 Å and all at 7.31 Å", "energy_meV_per_magnetic_atom": 0.6}, {"order": "spins opposed in all of the Eu–Eu pairs at 4.39 Å, none at 5.54 Å and half at 7.31 Å", "energy_meV_per_magnetic_atom": 3.5}]}, "structure": {"cell": {"a": 4.388, "b": 13.955, "c": 11.072}, "sites": [["Tl", "4c", 0, 0.2509, 0.25], ["Eu", "4a", 0, 0, 0], ["Br", "4c", 0, 0.9233, 0.25], ["Br", "8f", 0, 0.359, 0.5549]], "relaxed_in": "r²SCAN+rVV10", "starting_structure": "a calculated one, made by putting other elements into a structure from the Materials Project or the Crystallography Open Database and relaxing it with the learned potential PET-OMat"}, "ground_state": {"method": "r²SCAN+rVV10", "program": "dft", "energy_above_hull_meV_per_atom": 32}, "notes_on_the_results": {"notes": ["By their coarse meshes of k-points, the list's energies can be several meV off.", "The magnetic order is undecided, since the lowest states are too close to rank with confidence. One of them has opposed spins and no net moment, and the values are for another.", "This is the lowest state found from nine collinear starts. The list's distances and energies, per Eu, are from rougher runs with fewer k-points, on the structure relaxed from parallel spins. With the full k-points, and relaxed only where that promised a gain, the best other state lies 0.2 meV per Eu higher. The gap depends on the order: in r²SCAN+rVV10 and on the same k-points, another state, with opposed spins and no net moment, has a gap that is 0.09 eV wider. The list leaves out further states, from +0.9 up."]}}